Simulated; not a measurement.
{"formula": "Cs2RbVBr6", "space_group": "Fm-3m", "property": "electric field gradients and quadrupole couplings", "method": {"name": "r²SCAN+U+rVV10 (U = 1 eV on V)", "program": "dft", "known_error": "In our tests on 74 crystals, none a known magnet or with a U, 83 quadrupole couplings lay typically 10% from the measured ones, but small ones can be far off, and in four salts with nearly degenerate d orbitals Fe's Mössbauer splittings were mostly 1.6 to 3 times too large."}, "notes": ["The gradients are for atoms at rest. Vzz is the tensor's principal value of largest size. A coupling is the size of eQVzz/h, for the isotope's tabulated quadrupole moment Q (Stone, IAEA, INDC(NDS)-0833, 2021).", "The gradients are those of the magnetic state, whose order, uneven filling of the orbitals or slight distortion can give a site a gradient or an asymmetry that the structure's symmetry forbids. Where it makes a site's atoms differ, the largest is given. An NQR line leaves out the hyperfine field of that order, which would split it.", "The remaining notes are on the crystal's structure and ground state.", "In our tests on five chlorides and bromides, the gap in r²SCAN with a U was up to 1.5 eV too narrow.", "r²SCAN+U+rVV10 can choose the wrong magnetic order, or give one to a crystal that really has none."], "caution": "The crystal's structure or ground state is in some doubt; see the notes after the results.", "values": {"sites": {"Cs": {"Vzz_1e21_V_per_m2": 0.31, "asymmetry": 0.0, "isotope": "133Cs", "quadrupole_coupling_size_MHz": 0.026, "highest_NQR_line_MHz": 0.006}, "Rb": {"Vzz_1e21_V_per_m2": 0.0}, "V": {"Vzz_1e21_V_per_m2": 7.31, "asymmetry": 0.0, "isotope": "51V", "quadrupole_coupling_size_MHz": 9.19, "highest_NQR_line_MHz": 1.97}, "Br": {"Vzz_1e21_V_per_m2": 18.1, "asymmetry": 0.2, "Vzz_axis": "along ⟨100⟩ (towards a neighbouring V)", "isotope": "79Br", "quadrupole_coupling_size_MHz": 135, "highest_NQR_line_MHz": 68.1}}}, "structure": {"cell": {"a": 11.399}, "sites": [["Cs", "8c", 0.25, 0.25, 0.25], ["Rb", "4a", 0, 0, 0], ["V", "4b", 0.5, 0.5, 0.5], ["Br", "24e", 0.2772, 0, 0]], "relaxed_in": "r²SCAN+U+rVV10 (U = 1 eV on V)", "starting_structure": "a calculated one from the Alexandria database"}, "ground_state": {"method": "r²SCAN+U+rVV10", "program": "dft", "energy_above_hull_meV_per_atom": 39, "magnetic_order": "ferromagnetic", "kind_of_order_is_decided_in_this_method": false}, "notes_on_the_results": {"notes": ["By Löwdin's projections, Br's p orbital along the axis of Vzz holds 1.74 electrons, and the two across it 1.89 each on average. These counts move charge from anions to cations, so they compare only between sites with like neighbours, and to about 0.03 electron. In our tests an imbalance of under 0.2 electron followed the gradient poorly.", "The remaining notes are on the crystal's structure and ground state.", "The magnetic order is undecided, since the lowest states are too close to rank with confidence. The spins lie 8.1 Å or more apart and hardly couple, so they would be paramagnetic at all but the lowest temperatures.", "The gap depends on the order: in r²SCAN+U+rVV10 and on the same k-points, another state, with opposed spins and no net moment, has a gap that is 0.09 eV wider.", "The electrons with a U may settle in several states, and this is the lowest that a search found in this cell."]}, "run_times": {"this_property": ["r²SCAN+U+rVV10 single point with electric field gradients (10 atoms, 128 k-points, spin-polarised): 27 s on 16 vCPUs (Intel Xeon).", "r²SCAN+U+rVV10 single point (10 atoms, 128 k-points, spin-polarised): 20 s on 16 vCPUs (Intel Xeon).", "Together these used 13 vCPU-minutes."]}}